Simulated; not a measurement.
{"formula": "MnPd5Pt2", "space_group": "Pbam", "property": "altermagnetism and spin splitting", "method": {"name": "r²SCAN", "program": "dft", "known_error": "Its classing of a given order agreed with a second analysis for all 137 antiferromagnets in our tests, so it is as sure as the calculated order and structure."}, "notes": ["In the calculated order, spins are parallel out to 3.93 Å, and opposed in all of the Mn–Mn pairs at 5.51 Å and in half at 6.17 Å. The real crystal's pattern can be another.", "The values leave out spin–orbit coupling.", "The remaining notes are on the crystal's structure and ground state.", "r²SCAN can give a metal moments that are too large, or that the real one lacks, and can choose the wrong order."], "structure": {"cell": {"a": 5.506, "b": 11.045, "c": 3.929}, "sites": [["Mn", "2a", 0, 0, 0], ["Pd", "2c", 0, 0.5, 0], ["Pd", "4g", 0.0082, 0.2465, 0], ["Pd", "4h", 0.244, 0.8762, 0.5], ["Pt", "4h", 0.2538, 0.124, 0.5]], "relaxed_in": "r²SCAN", "starting_structure": "a calculated one from the Alexandria database"}, "values": {"is_altermagnet": false, "largest_spin_moment_within_a_sphere_μB": 4.14, "best_other_order_less_best_altermagnet_meV_per_magnetic_atom": -5.6}, "ground_state": {"method": "r²SCAN", "program": "dft", "energy_above_hull_meV_per_atom": 11, "magnetic_order": "antiferromagnetic"}, "notes_on_the_results": {"notes": ["It isn't an altermagnet, since a translation takes one spin's atoms to the other's, which makes the two spins' bands the same at every k-point. Of the orders that were searched, the best altermagnet lies 5.6 meV per Mn higher."]}}